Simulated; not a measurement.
{"formula": "Ba5In4Te4S7", "space_group": "Imm2", "property": "relaxed structure and ground state", "method": {"name": "rev-vdW-DF2", "program": "VASP 6.6.1", "in_general": "The crystal is relaxed with density functional theory in VASP, a plane-wave PAW code, using rev-vdW-DF2, a nonlocal van der Waals functional, with spin. DFT starts from a learned potential's guess (PET-MAD or PET-OMat) where that lies near the starting structure, and from the starting structure too where the guess goes far. A few collinear magnetic orders are tried wherever a moment survives, and the relaxation keeps the starting symmetry unless such an order lowers it. All this is at 0 K, for perfectly ordered crystals, without zero-point energy, spin–orbit coupling or a Hubbard U. VASP gives the energies, forces and stresses, and our own optimiser moves the atoms and the cell, with the stress corrected for the finite cutoff.", "caveats": ["Spin–orbit coupling, which is left out, may narrow this gap. In our tests on 257 tellurides, pooled over methods from PBE and r²SCAN to hybrids and G₀W₀, it took 0.2 eV off the gap in the median, and up to 0.6."]}, "structure": {"cell": {"a": 4.392, "b": 39.075, "c": 7.356}, "sites": [["Ba", "2a", 0, 0, 0], ["Ba", "4d", 0, 0.1135, 0.1506], ["Ba", "4d", 0, 0.1843, 0.6499], ["In", "4d", 0, 0.3018, 0.6279], ["In", "4d", 0, 0.4456, 0.0075], ["Te", "4d", 0, 0.0901, 0.6536], ["Te", "4d", 0, 0.2415, 0.052], ["S", "2b", 0, 0.5, 0.1848], ["S", "4d", 0, 0.3421, 0.8832], ["S", "4d", 0, 0.3481, 0.3959], ["S", "4d", 0, 0.4474, 0.6699]], "relaxed_in": "rev-vdW-DF2", "starting_structure": "a measured one from the Crystallography Open Database", "before_relaxation": {"space_group": "Imm2", "cell": {"a": 4.376, "b": 39.11, "c": 7.345}, "sites": [["Ba", "2a", 0, 0, 0], ["Ba", "4d", 0, 0.1141, 0.1521], ["Ba", "4d", 0, 0.1851, 0.652], ["In", "4d", 0, 0.3017, 0.6329], ["In", "4d", 0, 0.4457, 0.0138], ["Te", "4d", 0, 0.0891, 0.6554], ["Te", "4d", 0, 0.2405, 0.0737], ["S", "2b", 0, 0.5, 0.1836], ["S", "4d", 0, 0.3414, 0.8857], ["S", "4d", 0, 0.3464, 0.3995], ["S", "4d", 0, 0.4477, 0.6741]]}}, "values": {"volume_Å3_per_atom": 31.56, "density_g_per_cm3": 4.95, "formation_energy_eV_per_atom": -1.369, "band_gap_eV": 1.16, "least_direct_gap_eV": 1.16, "magnetic_order": "none"}, "measured": ["Measured at an unlisted temperature: a = 4.376 Å, b = 39.110 Å and c = 7.345 Å (Tan et al., Dalton Transactions, 2015; COD 7034476). The relaxed volume is 0.4% larger. In the measured cell, the relaxed fractional coordinates put every atom within 0.13 Å of its measured place."], "notes_on_the_results": {"notes": ["Relaxed Ba₅In₄Te₄S₇: space group Imm2, 20 atoms in the primitive cell, 31.56 Å³ per atom, 4.95 g/cm³", "Neighbours: Ba1 has 6 S (2 at 3.19 and 4 at 3.26 Å) and 2 Te at 4.35 Å. Ba2 has 6 S (2 at 3.24, 2 at 3.25 and 2 at 3.28 Å) and 2 Te at 3.77 and 3.81 Å. Ba3 has 4 S (2 at 3.11 and 2 at 3.12 Å) and 4 Te (1 at 3.68 and 3 at 3.71 Å). In1 has 2 S at 2.45 and 2.49 Å (93° apart) and 2 Te at 2.83 Å [InS₂Te₂, with angles of 93, 102, 107 and 122°]. In2 has 2 S at 2.48 and 2.49 Å (120° apart) and 2 Te at 2.81 Å [InS₂Te₂ tetrahedron, angles 103 to 120°]. Te1 has 2 In at 2.81 Å (103° apart) and 4 Ba (3 at 3.68 to 3.81 and 1 at 4.35 Å). Te2 has 2 In at 2.83 Å (102° apart) and 3 Ba at 3.71 Å. S1 has 2 In at 2.49 Å (117° apart) and 2 Ba at 3.19 Å. S2, S3 and S4 have 1 In at 2.45 to 2.49 Å and 4 Ba at 3.11 to 3.28 Å. The shortest Ba–In distance is 3.98 Å.", "Formation energy: −1.369 eV per atom, from bcc Ba (space group Im-3m), tetragonal In (space group I4/mmm), trigonal Te (space group P3_121) and orthorhombic S₈ (space group Fddd).", "Magnetism: no moments survive from a start with parallel spins.", "Band gap (rev-vdW-DF2): 1.16 eV, direct, at Γ. The valence bands are as high at the zone-boundary point k = (0, 1, 0), to within 0.01 eV. Spin–orbit coupling, which is left out, may narrow this gap. In our tests on 257 tellurides, pooled over methods from PBE and r²SCAN to hybrids and G₀W₀, it took 0.2 eV off the gap in the median, and up to 0.6. Here k is in the reciprocal axes of the conventional cell."]}, "run_times": {"this_calculation": ["VASP, rev-vdW-DF2 single point, 2 runs (20 atoms): 2.1 min (15 k-points, spin-polarised, light settings) and 2.8 min (48 k-points) on 32 vCPUs (Intel Xeon).", "The learned potential PET-OMat, finite-difference Hessian to precondition DFT's relaxation (20 atoms): 9 s on 4 vCPUs (AMD EPYC).", "VASP, rev-vdW-DF2 relaxation (20 atoms, 15 k-points, 4 steps): 7.4 min on 32 vCPUs (Intel Xeon).", "VASP, rev-vdW-DF2 single point with band energies (20 atoms, 36 k-points, bands at 46 k-points): 7.3 min on 32 vCPUs (Intel Xeon).", "Together these used 10 vCPU-hours."]}}